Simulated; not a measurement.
{"material": "amorphous Y₀.₆Mg₀.₄O₁.₃ on 4H-SiC", "family": "amorphous insulators on GaN and silicon carbide", "design": {"channel": "4H-SiC", "host": "Y", "guest": "Mg", "share": 0.4, "nitrogen": 0}, "what": "one periodic stack of amorphous Y₀.₆Mg₀.₄O₁.₃ and 4H-SiC(0001), with two interfaces", "formula": "Mg17Y26C120H24O68Si120", "method": "Quenched from the melt with the learned potential PET-MAD, and partly relaxed in r²SCAN with the channel's inner planes held. The barriers use this stack's line-up, HSE06 edges for the channel, and dielectric-dependent PBE0 edges for the vibrating glass. The channel is two mirrored halves, whose backs are capped with hydrogen and face each other across a gap.", "check_against_measurements": {"summary": "Barriers for holes were compared with 18 photoemission values from three groups, mostly of simple oxides on GaN. A change of insulator within one group's values was 0.63 eV off, against 1.03 eV for predicting no change, but among the metal oxides alone it was hardly better than predicting no change. Barriers for electrons failed the same check (1.6 eV off, no better than no change), and oxynitrides, the interface's own dipole and the other properties are unchecked.", "properties": {"barrier for holes": {"bar": "missed, with an error in a change of 0.63 eV, where 0.5 was allowed and predicting no change gives 1.03", "least_change_taken_as_resolved": "0.65 eV"}}, "failed": {"barrier for electrons": "an error in a change of 1.63 eV, against a bar of 0.50 and 1.60 for predicting no change"}}, "known_limit": "Against 12 measured cases on GaN and SiC, ten of this method's conduction edges were within about 0.8 eV, as often high as low. MgO's was about 3 eV too low, and that of an oxide of Al and Ti 1.5 eV too high. So a change in the barrier for electrons between insulators was no better than predicting none.", "caveats": ["By our own rule, a cell is partly crystallised if its cations' strongest Bragg peak is over half a perfect crystal's. Glassy ones have 0.15 to 0.4 of it, and some lie between.", "The hybrid's gaps of these glasses can miss those of real films by about 2 eV either way. Silica's is 9.9 eV against a measured 8.9 (Afanas'ev and Stesmans, 2000), and MgO's barriers on GaN are 2.3 eV for holes and 0.1 for electrons, against a measured 1.2 and 2.8 (Supardan and colleagues, 2019)."], "quench_ps": 13.8, "partly_crystallised": false, "strongest_bragg_peak_of_the_cations": 0.24, "barriers_ev": {"electrons": 0.085, "holes": 2.357}, "r2scan_gap_at_one_k_point_ev": 1.574, "largest_force_left_ev_angstrom": 0.682, "structure_from_learned_potential": {"lattice_angstrom": [[9.228, 5.328, 0.0], [-9.228, 5.328, 0.0], [0.0, 0.0, 46.19]], "sites_fractional": [["Si", 0.9987, 0.5019, 0.5851], ["Si", 0.1649, 0.8376, 0.5919], ["Si", 0.9986, 0.0052, 0.5942], ["Si", 0.174, 0.3372, 0.5952], ["Si", 0.3226, 0.6609, 0.5932], ["Si", 0.3341, 0.1702, 0.5936], ["Si", 0.5026, 0.511, 0.5923], ["Si", 0.6707, 0.8385, 0.5929], ["Si", 0.4955, 0.9976, 0.5954], ["Si", 0.6597, 0.3335, 0.5935], ["Si", 0.8331, 0.6747, 0.5949], ["Si", 0.8298, 0.1731, 0.5958], ["C", 0.1634, 0.67, 0.5782], ["C", 0.3336, 0.0024, 0.5797], ["C", 0.1667, 0.1691, 0.5801], ["C", 0.3313, 0.5014, 0.579], ["C", 0.4962, 0.831, 0.581], ["C", 0.4983, 0.3388, 0.5794], ["C", 0.6709, 0.6729, 0.5789], ["C", 0.8337, 0.0084, 0.58], ["C", 0.6628, 0.1668, 0.5809], ["C", 0.831, 0.5033, 0.5807], ["C", 0.9983, 0.8377, 0.5798], ["C", 0.0021, 0.3353, 0.5808], ["Si", 0.1669, 0.6677, 0.5375], ["Si", 0.3339, 0.001, 0.539], ["Si", 0.1669, 0.1671, 0.5393], ["Si", 0.3331, 0.4998, 0.5387], ["Si", 0.4996, 0.833, 0.5395], ["Si", 0.4991, 0.3337, 0.5389], ["Si", 0.6678, 0.6681, 0.5386], ["Si", 0.8333, 0.0017, 0.5393], ["Si", 0.6653, 0.1654, 0.5396], ["Si", 0.8322, 0.5008, 0.5384], ["Si", 0.9993, 0.8347, 0.539], ["Si", 0.0005, 0.3324, 0.5386], ["C", 0.1667, 0.5, 0.5253], ["C", 0.3333, 0.8333, 0.5253], ["C", 0.1667, 1.0, 0.5253], ["C", 0.3333, 0.3333, 0.5253], ["C", 0.5, 0.6667, 0.5253], ["C", 0.5, 0.1667, 0.5253], ["C", 0.6667, 0.5, 0.5253], ["C", 0.8333, 0.8333, 0.5253], ["C", 0.6667, 1.0, 0.5253], ["C", 0.8333, 0.3333, 0.5253], ["C", 0.0, 0.6667, 0.5253], ["C", 0.0, 0.1667, 0.5253], ["Si", 0.1667, 0.5, 0.4843], ["Si", 0.3333, 0.8333, 0.4843], ["Si", 0.1667, 1.0, 0.4843], ["Si", 0.3333, 0.3333, 0.4843], ["Si", 0.5, 0.6667, 0.4843], ["Si", 0.5, 0.1667, 0.4843], ["Si", 0.6667, 0.5, 0.4843], ["Si", 0.8333, 0.8333, 0.4843], ["Si", 0.6667, 1.0, 0.4843], ["Si", 0.8333, 0.3333, 0.4843], ["Si", 0.0, 0.6667, 0.4843], ["Si", 0.0, 0.1667, 0.4843], ["C", 0.1667, 0.6667, 0.4706], ["C", 0.3333, 0.0, 0.4706], ["C", 0.1667, 0.1667, 0.4706], ["C", 0.3333, 0.5, 0.4706], ["C", 0.5, 0.8333, 0.4706], ["C", 0.5, 0.3333, 0.4706], ["C", 0.6667, 0.6667, 0.4706], ["C", 0.8333, 0.0, 0.4706], ["C", 0.6667, 0.1667, 0.4706], ["C", 0.8333, 0.5, 0.4706], ["C", 0.0, 0.8333, 0.4706], ["C", 0.0, 0.3333, 0.4706], ["Si", 0.1667, 0.6667, 0.4297], ["Si", 0.3333, 0.0, 0.4297], ["Si", 0.1667, 0.1667, 0.4297], ["Si", 0.3333, 0.5, 0.4297], ["Si", 0.5, 0.8333, 0.4297], ["Si", 0.5, 0.3333, 0.4297], ["Si", 0.6667, 0.6667, 0.4297], ["Si", 0.8333, 0.0, 0.4297], ["Si", 0.6667, 0.1667, 0.4297], ["Si", 0.8333, 0.5, 0.4297], ["Si", 0.0, 0.8333, 0.4297], ["Si", 0.0, 0.3333, 0.4297], ["C", 1.0, 0.5, 0.4162], ["C", 0.1667, 0.8333, 0.4162], ["C", 0.0, 0.0, 0.4162], ["C", 0.1667, 0.3333, 0.4162], ["C", 0.3333, 0.6667, 0.4162], ["C", 0.3333, 0.1667, 0.4162], ["C", 0.5, 0.5, 0.4162], ["C", 0.6667, 0.8333, 0.4162], ["C", 0.5, 1.0, 0.4162], ["C", 0.6667, 0.3333, 0.4162], ["C", 0.8333, 0.6667, 0.4162], ["C", 0.8333, 0.1667, 0.4162], ["Si", 1.0, 0.5, 0.3752], ["Si", 0.1667, 0.8333, 0.3752], ["Si", 0.0, 0.0, 0.3752], ["Si", 0.1667, 0.3333, 0.3752], ["Si", 0.3333, 0.6667, 0.3752], ["Si", 0.3333, 0.1667, 0.3752], ["Si", 0.5, 0.5, 0.3752], ["Si", 0.6667, 0.8333, 0.3752], ["Si", 0.5, 1.0, 0.3752], ["Si", 0.6667, 0.3333, 0.3752], ["Si", 0.8333, 0.6667, 0.3752], ["Si", 0.8333, 0.1667, 0.3752], ["C", 0.1667, 0.6667, 0.3616], ["C", 0.3333, 0.0, 0.3616], ["C", 0.1667, 0.1667, 0.3616], ["C", 0.3333, 0.5, 0.3616], ["C", 0.5, 0.8333, 0.3616], ["C", 0.5, 0.3333, 0.3616], ["C", 0.6667, 0.6667, 0.3616], ["C", 0.8333, 0.0, 0.3616], ["C", 0.6667, 0.1667, 0.3616], ["C", 0.8333, 0.5, 0.3616], ["C", 0.0, 0.8333, 0.3616], ["C", 0.0, 0.3333, 0.3616], ["H", 0.1667, 0.6667, 0.3384], ["H", 0.3333, 0.0, 0.3384], ["H", 0.1667, 0.1667, 0.3384], ["H", 0.3333, 0.5, 0.3384], ["H", 0.5, 0.8333, 0.3384], ["H", 0.5, 0.3333, 0.3384], ["H", 0.6667, 0.6667, 0.3384], ["H", 0.8333, 0.0, 0.3384], ["H", 0.6667, 0.1667, 0.3384], ["H", 0.8333, 0.5, 0.3384], ["H", 0.0, 0.8333, 0.3384], ["H", 0.0, 0.3333, 0.3384], ["Si", 0.0018, 0.5009, 0.9997], ["Si", 0.1696, 0.8337, 0.9983], ["Si", 0.001, 0.0013, 0.9998], ["Si", 0.1682, 0.335, 0.0012], ["Si", 0.3385, 0.669, 0.9996], ["Si", 0.3335, 0.1668, 0.0004], ["Si", 0.4979, 0.4976, 0.0009], ["Si", 0.6693, 0.8338, 0.9989], ["Si", 0.5038, 0.0026, 0.9991], ["Si", 0.6696, 0.3387, 0.9984], ["Si", 0.8417, 0.6695, 0.9993], ["Si", 0.8356, 0.1683, 0.9983], ["C", 0.1698, 0.668, 0.0127], ["C", 0.3352, 0.9997, 0.0127], ["C", 0.1675, 0.1673, 0.0138], ["C", 0.3341, 0.5022, 0.0142], ["C", 0.5039, 0.8355, 0.0129], ["C", 0.5007, 0.3328, 0.0139], ["C", 0.6698, 0.6673, 0.0124], ["C", 0.8335, 0.0009, 0.0128], ["C", 0.6698, 0.1696, 0.0124], ["C", 0.8365, 0.5018, 0.0133], ["C", 0.0053, 0.8365, 0.0132], ["C", 0.9999, 0.3335, 0.0135], ["Si", 0.1671, 0.6671, 0.0541], ["Si", 0.3335, 0.9997, 0.0541], ["Si", 0.1668, 0.1666, 0.0546], ["Si", 0.3333, 0.5006, 0.0548], ["Si", 0.5009, 0.8339, 0.0542], ["Si", 0.5003, 0.3331, 0.0545], ["Si", 0.6675, 0.667, 0.054], ["Si", 0.833, 0.0001, 0.0541], ["Si", 0.6674, 0.1674, 0.0538], ["Si", 0.8336, 0.5001, 0.0542], ["Si", 0.0012, 0.8338, 0.0542], ["Si", 0.9993, 0.3331, 0.0544], ["C", 0.1667, 0.5, 0.068], ["C", 0.3333, 0.8333, 0.068], ["C", 0.1667, 1.0, 0.068], ["C", 0.3333, 0.3333, 0.068], ["C", 0.5, 0.6667, 0.068], ["C", 0.5, 0.1667, 0.068], ["C", 0.6667, 0.5, 0.068], ["C", 0.8333, 0.8333, 0.068], ["C", 0.6667, 1.0, 0.068], ["C", 0.8333, 0.3333, 0.068], ["C", 0.0, 0.6667, 0.068], ["C", 0.0, 0.1667, 0.068], ["Si", 0.1667, 0.5, 0.109], ["Si", 0.3333, 0.8333, 0.109], ["Si", 0.1667, 1.0, 0.109], ["Si", 0.3333, 0.3333, 0.109], ["Si", 0.5, 0.6667, 0.109], ["Si", 0.5, 0.1667, 0.109], ["Si", 0.6667, 0.5, 0.109], ["Si", 0.8333, 0.8333, 0.109], ["Si", 0.6667, 1.0, 0.109], ["Si", 0.8333, 0.3333, 0.109], ["Si", 0.0, 0.6667, 0.109], ["Si", 0.0, 0.1667, 0.109], ["C", 0.1667, 0.6667, 0.1227], ["C", 0.3333, 0.0, 0.1227], ["C", 0.1667, 0.1667, 0.1227], ["C", 0.3333, 0.5, 0.1227], ["C", 0.5, 0.8333, 0.1227], ["C", 0.5, 0.3333, 0.1227], ["C", 0.6667, 0.6667, 0.1227], ["C", 0.8333, 0.0, 0.1227], ["C", 0.6667, 0.1667, 0.1227], ["C", 0.8333, 0.5, 0.1227], ["C", 0.0, 0.8333, 0.1227], ["C", 0.0, 0.3333, 0.1227], ["Si", 0.1667, 0.6667, 0.1635], ["Si", 0.3333, 0.0, 0.1635], ["Si", 0.1667, 0.1667, 0.1635], ["Si", 0.3333, 0.5, 0.1635], ["Si", 0.5, 0.8333, 0.1635], ["Si", 0.5, 0.3333, 0.1635], ["Si", 0.6667, 0.6667, 0.1635], ["Si", 0.8333, 0.0, 0.1635], ["Si", 0.6667, 0.1667, 0.1635], ["Si", 0.8333, 0.5, 0.1635], ["Si", 0.0, 0.8333, 0.1635], ["Si", 0.0, 0.3333, 0.1635], ["C", 1.0, 0.5, 0.177], ["C", 0.1667, 0.8333, 0.177], ["C", 0.0, 0.0, 0.177], ["C", 0.1667, 0.3333, 0.177], ["C", 0.3333, 0.6667, 0.177], ["C", 0.3333, 0.1667, 0.177], ["C", 0.5, 0.5, 0.177], ["C", 0.6667, 0.8333, 0.177], ["C", 0.5, 1.0, 0.177], ["C", 0.6667, 0.3333, 0.177], ["C", 0.8333, 0.6667, 0.177], ["C", 0.8333, 0.1667, 0.177], ["Si", 1.0, 0.5, 0.218], ["Si", 0.1667, 0.8333, 0.218], ["Si", 0.0, 0.0, 0.218], ["Si", 0.1667, 0.3333, 0.218], ["Si", 0.3333, 0.6667, 0.218], ["Si", 0.3333, 0.1667, 0.218], ["Si", 0.5, 0.5, 0.218], ["Si", 0.6667, 0.8333, 0.218], ["Si", 0.5, 1.0, 0.218], ["Si", 0.6667, 0.3333, 0.218], ["Si", 0.8333, 0.6667, 0.218], ["Si", 0.8333, 0.1667, 0.218], ["C", 0.1667, 0.6667, 0.2317], ["C", 0.3333, 0.0, 0.2317], ["C", 0.1667, 0.1667, 0.2317], ["C", 0.3333, 0.5, 0.2317], ["C", 0.5, 0.8333, 0.2317], ["C", 0.5, 0.3333, 0.2317], ["C", 0.6667, 0.6667, 0.2317], ["C", 0.8333, 0.0, 0.2317], ["C", 0.6667, 0.1667, 0.2317], ["C", 0.8333, 0.5, 0.2317], ["C", 0.0, 0.8333, 0.2317], ["C", 0.0, 0.3333, 0.2317], ["H", 0.1667, 0.6667, 0.2549], ["H", 0.3333, 0.0, 0.2549], ["H", 0.1667, 0.1667, 0.2549], ["H", 0.3333, 0.5, 0.2549], ["H", 0.5, 0.8333, 0.2549], ["H", 0.5, 0.3333, 0.2549], ["H", 0.6667, 0.6667, 0.2549], ["H", 0.8333, 0.0, 0.2549], ["H", 0.6667, 0.1667, 0.2549], ["H", 0.8333, 0.5, 0.2549], ["H", 0.0, 0.8333, 0.2549], ["H", 0.0, 0.3333, 0.2549], ["O", 0.4025, 0.5744, 0.684], ["O", 0.8537, 0.8225, 0.9144], ["Mg", 0.671, 0.9212, 0.7886], ["Mg", 0.9118, 0.2135, 0.7147], ["O", 0.2332, 0.4009, 0.7963], ["Mg", 0.3039, 0.8086, 0.742], ["O", 0.1688, 0.3373, 0.9658], ["Y", 0.9358, 0.5043, 0.7601], ["O", 0.4277, 0.0415, 0.7398], ["O", 0.5416, 0.7752, 0.8154], ["Y", 0.481, 0.7698, 0.6521], ["Y", 0.3049, 0.9863, 0.6589], ["O", 0.9116, 0.2783, 0.7561], ["O", 0.6559, 0.3395, 0.6279], ["O", 0.8525, 0.6614, 0.7793], ["O", 0.509, 0.4734, 0.9111], ["O", 0.8432, 0.1995, 0.6309], ["O", 0.3405, 0.1712, 0.6289], ["O", 0.6826, 0.8437, 0.628], ["Y", 0.2547, 0.0222, 0.7757], ["O", 0.9495, 0.0884, 0.6863], ["O", 0.8562, 0.6766, 0.9642], ["O", 0.1413, 0.4507, 0.9106], ["O", 0.8409, 0.6856, 0.6302], ["O", 0.431, 0.1741, 0.9085], ["Mg", 0.9138, 0.8362, 0.8106], ["O", 0.5737, 0.4874, 0.8084], ["Mg", 0.5669, 0.977, 0.7061], ["Mg", 0.8784, 0.8353, 0.7548], ["Y", 0.8382, 0.0063, 0.9299], ["O", 0.2584, 0.8136, 0.7878], ["O", 0.3321, 0.1652, 0.9645], ["O", 0.7973, 0.7479, 0.7168], ["Mg", 0.3754, 0.3235, 0.8126], ["O", 0.98, 0.5264, 0.6694], ["O", 0.8082, 0.7024, 0.8408], ["O", 0.8629, 0.9498, 0.786], ["Y", 0.508, 0.3464, 0.8771], ["Y", 0.2125, 0.4429, 0.8661], ["Y", 0.3123, 0.318, 0.9358], ["O", 0.7135, 0.1858, 0.7051], ["Y", 0.5612, 0.7009, 0.7206], ["Y", 0.2626, 0.4043, 0.7485], ["O", 0.4983, 0.4848, 0.7409], ["Mg", 0.99, 0.7485, 0.7136], ["Mg", 0.5079, 0.8546, 0.9404], ["O", 0.9538, 0.4583, 0.805], ["O", 0.5068, 0.538, 0.6266], ["Mg", 0.0143, 0.3405, 0.9452], ["Y", 0.3209, 0.6495, 0.7997], ["Mg", 0.5583, 0.1392, 0.8276], ["Y", 0.0668, 0.9103, 0.9309], ["Y", 0.9541, 0.2493, 0.8049], ["Y", 0.7873, 0.5054, 0.8242], ["Y", 0.4898, 0.8058, 0.8703], ["Y", 0.4147, 0.3781, 0.6586], ["Mg", 0.5089, 0.1754, 0.9468], ["O", 0.1636, 0.8282, 0.6269], ["Y", 0.1838, 0.6513, 0.9352], ["O", 0.6661, 0.8322, 0.9622], ["Mg", 0.0038, 0.699, 0.6506], ["O", 0.4344, 0.1768, 0.801], ["O", 0.0756, 0.9092, 0.7419], ["O", 0.6964, 0.3767, 0.7532], ["Y", 0.1031, 0.0823, 0.8639], ["O", 0.3217, 0.1671, 0.6871], ["O", 0.4807, 0.98, 0.6309], ["O", 0.0941, 0.6508, 0.7274], ["O", 0.4834, 0.491, 0.9659], ["O", 0.4527, 0.5863, 0.8622], ["O", 0.9956, 0.0017, 0.9646], ["Mg", 0.6458, 0.5175, 0.7689], ["O", 0.6604, 0.3215, 0.85], ["O", 0.0278, 0.2327, 0.8475], ["O", 0.1205, 0.3592, 0.7104], ["O", 0.3061, 0.2767, 0.8539], ["O", 0.5066, 0.0062, 0.9633], ["O", 0.6399, 0.9189, 0.9052], ["O", 0.8484, 0.1712, 0.9622], ["O", 0.0576, 0.8661, 0.6788], ["O", 0.6452, 0.8648, 0.686], ["O", 0.3633, 0.8387, 0.6887], ["O", 0.9895, 0.0104, 0.6294], ["Y", 0.491, 0.2803, 0.7228], ["O", 0.2874, 0.6436, 0.6274], ["Mg", 0.0041, 0.1844, 0.6481], ["Y", 0.7583, 0.3374, 0.6664], ["O", 0.1161, 0.9639, 0.8197], ["O", 0.3517, 0.6816, 0.9637], ["O", 0.7031, 0.1144, 0.803], ["O", 0.4302, 0.9712, 0.8527], ["O", 0.6639, 0.3426, 0.9635], ["Y", 0.1851, 0.5714, 0.6917], ["Mg", 0.6034, 0.6474, 0.8331], ["Mg", 0.3628, 0.9873, 0.8926], ["O", 0.1815, 0.3323, 0.6305], ["O", 0.6148, 0.9228, 0.7464], ["O", 0.2353, 0.6452, 0.8442], ["O", 0.1592, 0.9124, 0.8819], ["O", 0.3423, 0.6425, 0.7482], ["Y", 0.6575, 0.1529, 0.7586], ["O", 0.1688, 0.8263, 0.9621], ["Y", 0.6748, 0.6381, 0.9387], ["O", 0.3544, 0.8112, 0.9074], ["Y", 0.1224, 0.0749, 0.7094], ["Y", 0.8333, 0.8631, 0.6648], ["Y", 0.2053, 0.8353, 0.8395], ["O", 0.6004, 0.3932, 0.684], ["O", 0.0921, 0.1267, 0.9104], ["O", 0.2671, 0.2026, 0.7461], ["O", 0.0102, 0.4991, 0.9641]]}, "structure_after_r2scan": {"lattice_angstrom": [[9.228, 5.328, 0.0], [-9.228, 5.328, 0.0], [0.0, 0.0, 46.19]], "sites_fractional": [["Si", 0.9983, 0.4982, 0.5856], ["Si", 0.1612, 0.8314, 0.5925], ["Si", 0.9978, 0.0014, 0.5935], ["Si", 0.1723, 0.3344, 0.5953], ["Si", 0.326, 0.6644, 0.5927], ["Si", 0.3302, 0.1615, 0.5939], ["Si", 0.4993, 0.5033, 0.5929], ["Si", 0.6656, 0.8334, 0.5929], ["Si", 0.4997, 0.9984, 0.5949], ["Si", 0.6591, 0.3309, 0.5946], ["Si", 0.8309, 0.6696, 0.594], ["Si", 0.8304, 0.1682, 0.5957], ["C", 0.1624, 0.6665, 0.5782], ["C", 0.3318, 0.9964, 0.58], ["C", 0.166, 0.1662, 0.5801], ["C", 0.3316, 0.5005, 0.5796], ["C", 0.4972, 0.8319, 0.5801], ["C", 0.4961, 0.3329, 0.5801], ["C", 0.6666, 0.6672, 0.5792], ["C", 0.8314, 0.003, 0.5802], ["C", 0.6652, 0.1673, 0.581], ["C", 0.8299, 0.4993, 0.5809], ["C", 0.997, 0.8341, 0.5796], ["C", 0.0008, 0.3318, 0.5808], ["Si", 0.1666, 0.6671, 0.5375], ["Si", 0.3331, 0.9996, 0.5392], ["Si", 0.1671, 0.1667, 0.5393], ["Si", 0.3332, 0.4996, 0.539], ["Si", 0.4998, 0.8332, 0.5392], ["Si", 0.4987, 0.3326, 0.5392], ["Si", 0.6669, 0.6671, 0.5388], ["Si", 0.8326, 0.0007, 0.5393], ["Si", 0.6659, 0.1659, 0.5396], ["Si", 0.8321, 0.4999, 0.5384], ["Si", 0.9993, 0.8341, 0.5389], ["Si", 0.0004, 0.3321, 0.5386], ["C", 0.1667, 0.5, 0.5253], ["C", 0.3333, 0.8333, 0.5253], ["C", 0.1667, 1.0, 0.5253], ["C", 0.3333, 0.3333, 0.5253], ["C", 0.5, 0.6667, 0.5253], ["C", 0.5, 0.1667, 0.5253], ["C", 0.6667, 0.5, 0.5253], ["C", 0.8333, 0.8333, 0.5253], ["C", 0.6667, 1.0, 0.5253], ["C", 0.8333, 0.3333, 0.5253], ["C", 0.0, 0.6667, 0.5253], ["C", 0.0, 0.1667, 0.5253], ["Si", 0.1667, 0.5, 0.4843], ["Si", 0.3333, 0.8333, 0.4843], ["Si", 0.1667, 1.0, 0.4843], ["Si", 0.3333, 0.3333, 0.4843], ["Si", 0.5, 0.6667, 0.4843], ["Si", 0.5, 0.1667, 0.4843], ["Si", 0.6667, 0.5, 0.4843], ["Si", 0.8333, 0.8333, 0.4843], ["Si", 0.6667, 1.0, 0.4843], ["Si", 0.8333, 0.3333, 0.4843], ["Si", 0.0, 0.6667, 0.4843], ["Si", 0.0, 0.1667, 0.4843], ["C", 0.1667, 0.6667, 0.4706], ["C", 0.3333, 0.0, 0.4706], ["C", 0.1667, 0.1667, 0.4706], ["C", 0.3333, 0.5, 0.4706], ["C", 0.5, 0.8333, 0.4706], ["C", 0.5, 0.3333, 0.4706], ["C", 0.6667, 0.6667, 0.4706], ["C", 0.8333, 0.0, 0.4706], ["C", 0.6667, 0.1667, 0.4706], ["C", 0.8333, 0.5, 0.4706], ["C", 0.0, 0.8333, 0.4706], ["C", 0.0, 0.3333, 0.4706], ["Si", 0.1667, 0.6667, 0.4297], ["Si", 0.3333, 0.0, 0.4297], ["Si", 0.1667, 0.1667, 0.4297], ["Si", 0.3333, 0.5, 0.4297], ["Si", 0.5, 0.8333, 0.4297], ["Si", 0.5, 0.3333, 0.4297], ["Si", 0.6667, 0.6667, 0.4297], ["Si", 0.8333, 0.0, 0.4297], ["Si", 0.6667, 0.1667, 0.4297], ["Si", 0.8333, 0.5, 0.4297], ["Si", 0.0, 0.8333, 0.4297], ["Si", 0.0, 0.3333, 0.4297], ["C", 1.0, 0.5, 0.4162], ["C", 0.1667, 0.8333, 0.4162], ["C", 0.0, 0.0, 0.4162], ["C", 0.1667, 0.3333, 0.4162], ["C", 0.3333, 0.6667, 0.4162], ["C", 0.3333, 0.1667, 0.4162], ["C", 0.5, 0.5, 0.4162], ["C", 0.6667, 0.8333, 0.4162], ["C", 0.5, 1.0, 0.4162], ["C", 0.6667, 0.3333, 0.4162], ["C", 0.8333, 0.6667, 0.4162], ["C", 0.8333, 0.1667, 0.4162], ["Si", 1.0, 0.5, 0.3752], ["Si", 0.1667, 0.8333, 0.3752], ["Si", 0.0, 0.0, 0.3752], ["Si", 0.1667, 0.3333, 0.3752], ["Si", 0.3333, 0.6667, 0.3752], ["Si", 0.3333, 0.1667, 0.3752], ["Si", 0.5, 0.5, 0.3752], ["Si", 0.6667, 0.8333, 0.3752], ["Si", 0.5, 1.0, 0.3752], ["Si", 0.6667, 0.3333, 0.3752], ["Si", 0.8333, 0.6667, 0.3752], ["Si", 0.8333, 0.1667, 0.3752], ["C", 0.1667, 0.6667, 0.3616], ["C", 0.3333, 0.0, 0.3616], ["C", 0.1667, 0.1667, 0.3616], ["C", 0.3333, 0.5, 0.3616], ["C", 0.5, 0.8333, 0.3616], ["C", 0.5, 0.3333, 0.3616], ["C", 0.6667, 0.6667, 0.3616], ["C", 0.8333, 0.0, 0.3616], ["C", 0.6667, 0.1667, 0.3616], ["C", 0.8333, 0.5, 0.3616], ["C", 0.0, 0.8333, 0.3616], ["C", 0.0, 0.3333, 0.3616], ["H", 0.1667, 0.6667, 0.3384], ["H", 0.3333, 0.0, 0.3384], ["H", 0.1667, 0.1667, 0.3384], ["H", 0.3333, 0.5, 0.3384], ["H", 0.5, 0.8333, 0.3384], ["H", 0.5, 0.3333, 0.3384], ["H", 0.6667, 0.6667, 0.3384], ["H", 0.8333, 0.0, 0.3384], ["H", 0.6667, 0.1667, 0.3384], ["H", 0.8333, 0.5, 0.3384], ["H", 0.0, 0.8333, 0.3384], ["H", 0.0, 0.3333, 0.3384], ["Si", 0.9986, 0.5004, 0.0003], ["Si", 0.1672, 0.8338, 0.9985], ["Si", 0.001, 0.0006, 1.0], ["Si", 0.1653, 0.3333, 0.0027], ["Si", 0.3323, 0.6649, 0.0002], ["Si", 0.3325, 0.1697, 0.0002], ["Si", 0.5014, 0.5039, 0.0011], ["Si", 0.6687, 0.832, 0.0008], ["Si", 0.5026, 0.9997, 0.9989], ["Si", 0.6686, 0.3364, 0.9986], ["Si", 0.8357, 0.6674, 0.9992], ["Si", 0.8332, 0.1657, 0.9989], ["C", 0.1669, 0.668, 0.0131], ["C", 0.3347, 0.0013, 0.0121], ["C", 0.1663, 0.1662, 0.0142], ["C", 0.3333, 0.5009, 0.0145], ["C", 0.5006, 0.8327, 0.0131], ["C", 0.5003, 0.335, 0.0133], ["C", 0.6694, 0.6677, 0.0141], ["C", 0.8341, 0.0004, 0.0132], ["C", 0.6677, 0.1671, 0.0126], ["C", 0.8337, 0.501, 0.0134], ["C", 0.0023, 0.8346, 0.013], ["C", 0.9972, 0.3327, 0.014], ["Si", 0.1664, 0.6671, 0.0542], ["Si", 0.3335, 0.0001, 0.0538], ["Si", 0.1666, 0.1661, 0.0548], ["Si", 0.3335, 0.5005, 0.0549], ["Si", 0.5001, 0.8334, 0.0542], ["Si", 0.5001, 0.3335, 0.0542], ["Si", 0.6674, 0.6668, 0.0546], ["Si", 0.8334, 0.0002, 0.0543], ["Si", 0.667, 0.1667, 0.0538], ["Si", 0.8331, 0.5, 0.0541], ["Si", 0.0005, 0.8333, 0.054], ["Si", 0.9986, 0.3329, 0.0546], ["C", 0.1667, 0.5, 0.068], ["C", 0.3333, 0.8333, 0.068], ["C", 0.1667, 1.0, 0.068], ["C", 0.3333, 0.3333, 0.068], ["C", 0.5, 0.6667, 0.068], ["C", 0.5, 0.1667, 0.068], ["C", 0.6667, 0.5, 0.068], ["C", 0.8333, 0.8333, 0.068], ["C", 0.6667, 1.0, 0.068], ["C", 0.8333, 0.3333, 0.068], ["C", 0.0, 0.6667, 0.068], ["C", 0.0, 0.1667, 0.068], ["Si", 0.1667, 0.5, 0.109], ["Si", 0.3333, 0.8333, 0.109], ["Si", 0.1667, 1.0, 0.109], ["Si", 0.3333, 0.3333, 0.109], ["Si", 0.5, 0.6667, 0.109], ["Si", 0.5, 0.1667, 0.109], ["Si", 0.6667, 0.5, 0.109], ["Si", 0.8333, 0.8333, 0.109], ["Si", 0.6667, 1.0, 0.109], ["Si", 0.8333, 0.3333, 0.109], ["Si", 0.0, 0.6667, 0.109], ["Si", 0.0, 0.1667, 0.109], ["C", 0.1667, 0.6667, 0.1227], ["C", 0.3333, 0.0, 0.1227], ["C", 0.1667, 0.1667, 0.1227], ["C", 0.3333, 0.5, 0.1227], ["C", 0.5, 0.8333, 0.1227], ["C", 0.5, 0.3333, 0.1227], ["C", 0.6667, 0.6667, 0.1227], ["C", 0.8333, 0.0, 0.1227], ["C", 0.6667, 0.1667, 0.1227], ["C", 0.8333, 0.5, 0.1227], ["C", 0.0, 0.8333, 0.1227], ["C", 0.0, 0.3333, 0.1227], ["Si", 0.1667, 0.6667, 0.1635], ["Si", 0.3333, 0.0, 0.1635], ["Si", 0.1667, 0.1667, 0.1635], ["Si", 0.3333, 0.5, 0.1635], ["Si", 0.5, 0.8333, 0.1635], ["Si", 0.5, 0.3333, 0.1635], ["Si", 0.6667, 0.6667, 0.1635], ["Si", 0.8333, 0.0, 0.1635], ["Si", 0.6667, 0.1667, 0.1635], ["Si", 0.8333, 0.5, 0.1635], ["Si", 0.0, 0.8333, 0.1635], ["Si", 0.0, 0.3333, 0.1635], ["C", 1.0, 0.5, 0.177], ["C", 0.1667, 0.8333, 0.177], ["C", 0.0, 0.0, 0.177], ["C", 0.1667, 0.3333, 0.177], ["C", 0.3333, 0.6667, 0.177], ["C", 0.3333, 0.1667, 0.177], ["C", 0.5, 0.5, 0.177], ["C", 0.6667, 0.8333, 0.177], ["C", 0.5, 1.0, 0.177], ["C", 0.6667, 0.3333, 0.177], ["C", 0.8333, 0.6667, 0.177], ["C", 0.8333, 0.1667, 0.177], ["Si", 1.0, 0.5, 0.218], ["Si", 0.1667, 0.8333, 0.218], ["Si", 0.0, 0.0, 0.218], ["Si", 0.1667, 0.3333, 0.218], ["Si", 0.3333, 0.6667, 0.218], ["Si", 0.3333, 0.1667, 0.218], ["Si", 0.5, 0.5, 0.218], ["Si", 0.6667, 0.8333, 0.218], ["Si", 0.5, 1.0, 0.218], ["Si", 0.6667, 0.3333, 0.218], ["Si", 0.8333, 0.6667, 0.218], ["Si", 0.8333, 0.1667, 0.218], ["C", 0.1667, 0.6667, 0.2317], ["C", 0.3333, 0.0, 0.2317], ["C", 0.1667, 0.1667, 0.2317], ["C", 0.3333, 0.5, 0.2317], ["C", 0.5, 0.8333, 0.2317], ["C", 0.5, 0.3333, 0.2317], ["C", 0.6667, 0.6667, 0.2317], ["C", 0.8333, 0.0, 0.2317], ["C", 0.6667, 0.1667, 0.2317], ["C", 0.8333, 0.5, 0.2317], ["C", 0.0, 0.8333, 0.2317], ["C", 0.0, 0.3333, 0.2317], ["H", 0.1667, 0.6667, 0.2549], ["H", 0.3333, 0.0, 0.2549], ["H", 0.1667, 0.1667, 0.2549], ["H", 0.3333, 0.5, 0.2549], ["H", 0.5, 0.8333, 0.2549], ["H", 0.5, 0.3333, 0.2549], ["H", 0.6667, 0.6667, 0.2549], ["H", 0.8333, 0.0, 0.2549], ["H", 0.6667, 0.1667, 0.2549], ["H", 0.8333, 0.5, 0.2549], ["H", 0.0, 0.8333, 0.2549], ["H", 0.0, 0.3333, 0.2549], ["O", 0.3941, 0.5048, 0.6859], ["O", 0.9361, 0.8941, 0.9084], ["Mg", 0.6346, 0.8561, 0.7933], ["Mg", 0.9047, 0.1715, 0.7148], ["O", 0.1942, 0.33, 0.797], ["Mg", 0.3557, 0.7837, 0.7513], ["O", 0.1604, 0.332, 0.9676], ["Y", 0.9146, 0.4479, 0.7638], ["O", 0.411, 0.9956, 0.7447], ["O", 0.5038, 0.7001, 0.8183], ["Y", 0.4693, 0.6814, 0.654], ["Y", 0.3213, 0.9498, 0.657], ["O", 0.8975, 0.2187, 0.7573], ["O", 0.651, 0.3366, 0.6296], ["O", 0.8367, 0.6002, 0.7855], ["O", 0.5277, 0.44, 0.913], ["O", 0.8433, 0.186, 0.6313], ["O", 0.3321, 0.1479, 0.6291], ["O", 0.6669, 0.8276, 0.6281], ["Y", 0.2219, 0.953, 0.7762], ["O", 0.9486, 0.0557, 0.6863], ["O", 0.8362, 0.6707, 0.9642], ["O", 0.1368, 0.4418, 0.9135], ["O", 0.8354, 0.6734, 0.6294], ["O", 0.4053, 0.1195, 0.9109], ["Mg", 0.8742, 0.7595, 0.8165], ["O", 0.5435, 0.4192, 0.8074], ["Mg", 0.5695, 0.9176, 0.7032], ["Mg", 0.8566, 0.7782, 0.7613], ["Y", 0.8318, 0.984, 0.9337], ["O", 0.2505, 0.7581, 0.7903], ["O", 0.3276, 0.1746, 0.9637], ["O", 0.7473, 0.6528, 0.7301], ["Mg", 0.344, 0.2528, 0.8125], ["O", 0.9675, 0.4881, 0.6679], ["O", 0.7589, 0.6212, 0.8456], ["O", 0.8249, 0.8799, 0.7924], ["Y", 0.4567, 0.2886, 0.8787], ["Y", 0.1686, 0.3571, 0.8715], ["Y", 0.3218, 0.3584, 0.9378], ["O", 0.7047, 0.1266, 0.7052], ["Y", 0.5347, 0.6302, 0.723], ["Y", 0.2294, 0.3427, 0.7492], ["O", 0.4638, 0.4158, 0.744], ["Mg", 0.9387, 0.6806, 0.7161], ["Mg", 0.4984, 0.8252, 0.9432], ["O", 0.9295, 0.3909, 0.8086], ["O", 0.5, 0.5151, 0.6282], ["Mg", 0.0071, 0.3371, 0.9471], ["Y", 0.2784, 0.5718, 0.8049], ["Mg", 0.5341, 0.0798, 0.8287], ["Y", 0.149, 0.988, 0.9319], ["Y", 0.9294, 0.1829, 0.8072], ["Y", 0.7521, 0.4346, 0.8268], ["Y", 0.4582, 0.7276, 0.8735], ["Y", 0.4379, 0.3364, 0.6585], ["Mg", 0.5064, 0.1707, 0.9473], ["O", 0.1504, 0.8128, 0.6277], ["Y", 0.1668, 0.6515, 0.9348], ["O", 0.6692, 0.8292, 0.9647], ["Mg", 0.9881, 0.6643, 0.6504], ["O", 0.3827, 0.0906, 0.806], ["O", 0.0399, 0.8519, 0.7429], ["O", 0.6756, 0.3171, 0.7565], ["Y", 0.0644, 0.0098, 0.8662], ["O", 0.3152, 0.1106, 0.6876], ["O", 0.5009, 0.9976, 0.6303], ["O", 0.0377, 0.578, 0.7278], ["O", 0.4995, 0.5166, 0.9658], ["O", 0.4104, 0.4987, 0.8649], ["O", 0.0027, 0.0039, 0.9643], ["Mg", 0.6346, 0.4737, 0.7682], ["O", 0.6113, 0.2561, 0.8528], ["O", 0.9813, 0.1609, 0.8512], ["O", 0.1008, 0.3276, 0.7105], ["O", 0.2642, 0.2052, 0.8514], ["O", 0.5057, 0.997, 0.963], ["O", 0.6268, 0.8125, 0.9097], ["O", 0.8443, 0.1631, 0.9626], ["O", 0.005, 0.802, 0.6815], ["O", 0.6408, 0.7954, 0.6876], ["O", 0.3646, 0.7904, 0.6874], ["O", 0.9899, 0.004, 0.6288], ["Y", 0.4659, 0.2214, 0.7258], ["O", 0.3007, 0.6612, 0.6271], ["Mg", 0.011, 0.1759, 0.6493], ["Y", 0.752, 0.2904, 0.6653], ["O", 0.0764, 0.8878, 0.8226], ["O", 0.3326, 0.6676, 0.9644], ["O", 0.6761, 0.0565, 0.8031], ["O", 0.4344, 0.9117, 0.8543], ["O", 0.6631, 0.3345, 0.964], ["Y", 0.162, 0.5395, 0.6957], ["Mg", 0.5601, 0.5663, 0.8344], ["Mg", 0.3751, 0.9524, 0.8917], ["O", 0.1762, 0.3287, 0.6303], ["O", 0.5733, 0.8551, 0.7482], ["O", 0.2153, 0.5953, 0.8487], ["O", 0.1719, 0.8836, 0.8825], ["O", 0.3126, 0.5802, 0.7495], ["Y", 0.6495, 0.0983, 0.7577], ["O", 0.1674, 0.832, 0.9622], ["Y", 0.6763, 0.6372, 0.9339], ["O", 0.3614, 0.7845, 0.9098], ["Y", 0.1065, 0.0118, 0.7083], ["Y", 0.8324, 0.8453, 0.6599], ["Y", 0.2063, 0.7986, 0.8406], ["O", 0.5968, 0.3354, 0.6878], ["O", 0.1646, 0.1869, 0.9059], ["O", 0.236, 0.139, 0.7464], ["O", 0.0046, 0.4981, 0.9648]]}, "definitions": "The barrier for holes is the channel's valence edge less the insulator's, and that for electrons is the insulator's conduction edge less the channel's. By our own rule, the glass's valence edge passes over one filled level for every 20 anions, which in oxides usually puts it 0.2 to 0.7 eV under the highest, and with nitrogen can put it further. Its conduction edge passes over up to as many empty levels that are spread over fewer than ten atoms.", "run_times": ["r²SCAN and HSE06 on the channel's crystal (8 atoms): 8 s on 16 vCPUs (Intel Xeon).", "melt, quench and vibrations of the glass with PET-MAD, 6 runs (108 atoms): 1,832 to 1,926 s each on 4 vCPUs (AMD EPYC).", "r²SCAN relaxation of the glass in the DFT code, 6 runs (108 atoms): 109 to 269 s each on 16 vCPUs (AMD EPYC, Intel Xeon).", "levels of the glass in the DFT code, once with HSE06 and twice with dielectric-dependent PBE0, 6 runs (108 atoms): 342 to 834 s each on 16 vCPUs (AMD EPYC, Intel Xeon).", "melt and quench of the insulator on the channel with PET-MAD, 10 runs (279 atoms): 917 to 1,557 s each on 16 vCPUs (AMD EPYC, Intel Xeon).", "r²SCAN relaxation of the stack in the DFT code, 10 runs (375 atoms): 253 to 888 s each on 16 vCPUs (AMD EPYC, Intel Xeon)."]}